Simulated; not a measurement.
{"material": "amorphous Si₉₁P₉ oxide", "family": "silicate glasses and oxynitrides", "design": {"base": "Si", "second": "P", "second_percent": 9, "third": null, "third_percent": 0, "fourth": null, "fourth_percent": 0, "nitrogen": 0}, "nominal_atomic_percent": {"O": 67.16, "P": 2.96, "Si": 29.89}, "method": "One cell of this glass, which learned potentials quenched from the melt and DFT then relaxed. One cell's values scatter about the glass's. Springs kept the hot anions from pairing. So fast a quench leaves more disorder than a real glass has, and the composition may really crystallise or unmix. VASP then calculated the cells in r²SCAN+rVV10 at one k-point, without spin. A cell counts as relaxed if no force is over 0.15 eV/Å. A learned potential proposes how the ions follow a strain or a field, and directions in which it slides are pinned. That can leave one cell's modulus a fifth too high. The moduli are Voigt's averages, an upper bound. Neighbours are counted within 1.32 times the cation's usual distance to its three nearest anions, and their means are over the cations. The mean bond length averages each kind of bond's median. The formation energy is from the elements' crystals and molecules, whose runs had their own cutoff and k-meshes, with no correction. The electrons' responses are plain r²SCAN's. The spectrum is of independent electrons on a finer mesh, with the empty bands raised by HSE06's shift. Tauc's line is fitted where α is 30,000 to 200,000 per cm, and no gap is given where it ends well below the cells' lowest transitions. The index is at 633 nm, from ε∞ in a finite field, with that spectrum's dispersion.", "check_against_measurements": {"summary": "Against measurements on dense films and bulk glasses of oxides and oxynitrides, this method's mean error, and its root-mean-square error in a change, were: density 1% low and 5% (45 cases); Young's modulus 18% low and 21% (29 cases); index 1% high and 3% (34 cases); dielectric constant κ 3% low and 37% (76 cases); Tauc gap 13% low and 23% (31 cases, and 1 with no value). Over amorphous materials of all sorts, they were 1% high and 2% for 50 bond lengths, and 1% high and 13% for 53 coordination numbers. No formation energy or thermal conductivity was compared.", "properties": {"density": {"bar": "met", "least_change_taken_as_resolved": "12%"}, "Young's modulus": {"bar": "missed, with an error in a change of 21% (23% among films), against a bar of 11% and 64% for predicting no change", "least_change_taken_as_resolved": "26%"}, "refractive index": {"bar": "missed, with an error in a change of 4.1% among films, against a bar of 3.5% and 19% for predicting no change", "least_change_taken_as_resolved": "7%"}, "dielectric constant κ": {"bar": "missed, with an error in a change of 37% (45% among films), against a bar of 15% and 90% for predicting no change", "least_change_taken_as_resolved": "57%"}, "Tauc gap": {"bar": "missed, with an error in a change of 23%, against a bar of 9% and 39% for predicting no change", "least_change_taken_as_resolved": "26%"}, "mean bond length": {"bar": "missed, with an error in a change of 2.7% among films, against a bar of 2% and 22% for predicting no change", "least_change_taken_as_resolved": "4%"}, "mean coordination number": {"bar": "missed, with an error in a change of 13% (15% among films), against a bar of 10% and 69% for predicting no change", "least_change_taken_as_resolved": "17%"}}}, "atoms_in_the_cell": {"O": 68, "P": 4, "Si": 29}, "density_g_per_cm3": 2.438, "youngs_modulus_gpa": 79.23, "mean_coordination": 4.0, "mean_bond_length_angstrom": 1.613, "formation_energy_ev_per_atom": -2.884, "static_dielectric_constant": 4.168, "refractive_index": 1.505, "tauc_gap_ev": 8.033, "bulk_modulus_gpa": 48.411, "shear_modulus_gpa": 32.28, "electronic_dielectric_constant": 2.241, "hse06_gap_between_levels_at_gamma_ev": 6.576, "failures": [], "structure_from_the_learned_potential": {"cubic_cell_side_angstrom": 11.134, "positions_angstrom": {"O": [[10.049, 6.111, 1.482], [6.646, 1.701, 7.576], [7.648, 1.443, 5.371], [2.25, 8.717, 3.495], [5.143, 1.501, 5.584], [2.44, 2.858, 5.237], [4.645, 4.705, 5.181], [6.329, 3.105, 1.166], [10.534, 3.479, 1.154], [9.592, 1.983, 6.968], [6.431, 3.182, 3.728], [0.33, 4.396, 5.619], [3.455, 1.537, 3.397], [3.385, 10.692, 5.015], [7.377, 9.167, 3.74], [6.618, 8.389, 7.967], [6.119, 5.447, 0.096], [2.579, 8.479, 6.022], [8.396, 4.208, 2.37], [6.787, 3.752, 9.281], [10.713, 0.855, 2.138], [6.225, 9.26, 10.387], [9.81, 10.357, 8.868], [9.495, 5.926, 4.854], [9.324, 9.787, 6.427], [2.196, 3.251, 9.596], [9.272, 8.013, 8.232], [8.653, 4.633, 10.916], [0.419, 6.96, 6.128], [4.209, 10.874, 11.015], [0.684, 8.122, 1.677], [9.69, 8.159, 3.117], [4.925, 1.795, 9.491], [1.202, 2.49, 7.404], [6.911, 5.646, 4.425], [9.677, 10.639, 4.025], [4.489, 6.17, 7.506], [4.047, 3.823, 0.316], [9.002, 0.808, 10.827], [5.066, 5.024, 2.532], [6.421, 10.576, 6.303], [0.148, 10.696, 11.024], [4.834, 3.569, 7.55], [1.64, 4.52, 0.611], [0.902, 0.967, 4.276], [1.46, 1.776, 0.746], [8.137, 1.56, 2.196], [8.313, 3.81, 5.759], [7.58, 6.34, 9.313], [0.032, 1.531, 9.41], [4.792, 10.444, 8.52], [4.303, 8.014, 9.239], [1.394, 3.19, 2.894], [9.72, 2.169, 4.398], [2.572, 4.74, 6.888], [2.563, 0.732, 9.055], [3.103, 8.393, 1.065], [3.223, 5.674, 9.845], [5.572, 9.272, 1.776], [8.665, 10.151, 1.668], [2.047, 7.218, 8.197], [7.797, 6.278, 6.782], [0.355, 9.076, 7.599], [0.484, 6.3, 3.585], [1.752, 10.422, 1.86], [5.557, 11.085, 3.54], [4.768, 8.638, 4.253], [6.607, 0.277, 0.617]], "P": [[2.044, 8.862, 1.938], [8.903, 2.353, 5.746], [6.452, 0.891, 6.257], [9.926, 9.348, 7.671]], "Si": [[5.348, 4.388, 1.049], [4.09, 0.396, 9.52], [1.56, 3.617, 6.337], [3.275, 9.11, 4.717], [0.973, 3.242, 1.339], [2.02, 2.103, 3.907], [7.279, 5.028, 10.168], [8.148, 0.415, 1.022], [10.771, 7.151, 2.48], [0.761, 0.353, 1.141], [5.592, 10.169, 0.432], [8.848, 9.532, 3.168], [2.779, 4.348, 10.61], [4.184, 4.784, 6.73], [1.362, 7.949, 6.958], [7.357, 2.951, 2.401], [5.721, 4.645, 3.976], [4.393, 0.656, 4.383], [7.796, 7.289, 8.042], [5.845, 9.491, 3.355], [9.425, 4.647, 1.191], [10.499, 0.85, 3.75], [1.504, 1.97, 8.898], [10.286, 0.306, 9.972], [3.51, 6.756, 8.691], [5.511, 9.035, 8.955], [11.083, 5.87, 5.058], [8.117, 5.424, 5.466], [5.798, 2.736, 8.525]]}}, "structure_relaxed_by_dft": {"cubic_cell_side_angstrom": 11.133, "positions_angstrom": {"O": [[10.061, 6.101, 1.493], [6.651, 1.734, 7.568], [7.661, 1.45, 5.375], [2.255, 8.733, 3.495], [5.16, 1.511, 5.581], [2.45, 2.85, 5.236], [4.641, 4.707, 5.185], [6.328, 3.108, 1.167], [10.532, 3.47, 1.152], [9.604, 2.023, 6.956], [6.422, 3.176, 3.733], [0.328, 4.377, 5.6], [3.472, 1.536, 3.392], [3.397, 10.694, 5.021], [7.387, 9.146, 3.751], [6.606, 8.386, 7.951], [6.115, 5.455, 0.102], [2.566, 8.471, 6.02], [8.398, 4.2, 2.382], [6.776, 3.756, 9.294], [10.719, 0.858, 2.136], [6.235, 9.272, 10.377], [9.805, 10.349, 8.865], [9.497, 5.924, 4.837], [9.305, 9.813, 6.427], [2.178, 3.248, 9.59], [9.261, 8.02, 8.207], [8.648, 4.641, 10.923], [0.415, 6.938, 6.142], [4.204, 10.866, 11.019], [0.707, 8.111, 1.679], [9.718, 8.164, 3.124], [4.918, 1.788, 9.485], [1.201, 2.475, 7.394], [6.903, 5.648, 4.408], [9.682, 10.642, 4.031], [4.471, 6.186, 7.496], [4.047, 3.812, 0.299], [8.995, 0.8, 10.835], [5.046, 5.012, 2.532], [6.431, 10.596, 6.329], [0.142, 10.686, 11.019], [4.82, 3.581, 7.562], [1.64, 4.518, 0.61], [0.911, 0.962, 4.276], [1.467, 1.77, 0.74], [8.135, 1.557, 2.207], [8.306, 3.814, 5.729], [7.576, 6.344, 9.302], [0.019, 1.527, 9.41], [4.774, 10.438, 8.515], [4.308, 8.01, 9.259], [1.402, 3.18, 2.891], [9.725, 2.175, 4.393], [2.557, 4.738, 6.882], [2.55, 0.725, 9.061], [3.124, 8.4, 1.079], [3.22, 5.66, 9.828], [5.583, 9.263, 1.78], [8.667, 10.149, 1.68], [2.039, 7.237, 8.211], [7.796, 6.272, 6.77], [0.334, 9.081, 7.576], [0.506, 6.298, 3.59], [1.749, 10.412, 1.852], [5.574, 11.07, 3.55], [4.769, 8.629, 4.264], [6.598, 0.278, 0.627]], "P": [[2.056, 8.861, 1.941], [8.908, 2.369, 5.733], [6.463, 0.908, 6.263], [9.911, 9.356, 7.66]], "Si": [[5.338, 4.387, 1.044], [4.08, 0.389, 9.524], [1.556, 3.605, 6.33], [3.276, 9.109, 4.725], [0.973, 3.236, 1.335], [2.033, 2.095, 3.903], [7.275, 5.038, 10.172], [8.141, 0.412, 1.033], [10.788, 7.147, 2.482], [0.763, 0.348, 1.135], [5.59, 10.163, 0.437], [8.856, 9.525, 3.179], [2.774, 4.341, 10.601], [4.172, 4.791, 6.731], [1.35, 7.947, 6.961], [7.351, 2.948, 2.405], [5.708, 4.64, 3.973], [4.41, 0.657, 4.384], [7.785, 7.288, 8.025], [5.855, 9.471, 3.361], [9.424, 4.641, 1.199], [10.505, 0.851, 3.749], [1.492, 1.964, 8.894], [10.274, 0.299, 9.972], [3.504, 6.764, 8.696], [5.508, 9.036, 8.95], [11.086, 5.86, 5.054], [8.114, 5.43, 5.445], [5.787, 2.743, 8.532]]}}, "run_times": ["melt and quench on the learned potential PET-MAD-S 1.6 (with VASP's single points, to correct its pressure), 6 runs (97 to 101 atoms): 4,588 to 13,615 s each on 4 vCPUs (AMD EPYC, Intel Xeon).", "r²SCAN+rVV10 relaxation in VASP, 6 runs (97 to 101 atoms): 236 to 469 s each on 16 vCPUs (AMD EPYC, Intel Xeon).", "r²SCAN response to a field in VASP, 4 runs (97 to 101 atoms): 1,219 to 1,829 s each on 16 vCPUs (AMD EPYC).", "r²SCAN+rVV10 force constants in VASP, 4 runs (97 to 101 atoms): 578 to 838 s each on 16 vCPUs (AMD EPYC).", "r²SCAN+rVV10 elastic constants in VASP, 6 runs (97 to 101 atoms): 649 to 1,323 s each on 16 vCPUs (AMD EPYC, Intel Xeon).", "HSE06 levels in VASP, 4 runs (97 to 101 atoms): 145 to 168 s each on 16 vCPUs (AMD EPYC).", "r²SCAN optical spectrum in VASP, 4 runs (97 to 101 atoms): 419 to 780 s each on 16 vCPUs (AMD EPYC, Intel Xeon).", "r²SCAN response to a field in VASP (again, by damped steps, as the Born charges had missed their sum rule), 2 runs (97 to 101 atoms): 2,145 to 2,350 s each on 16 vCPUs (AMD EPYC)."]}